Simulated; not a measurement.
{"material": "amorphous B₀.₅Hf₀.₅O₁.₀₇N₀.₄₆ on GaN", "family": "amorphous insulators on GaN and silicon carbide", "design": {"channel": "GaN", "host": "Hf", "guest": "B", "share": 0.5, "nitrogen": 0.3}, "what": "one periodic stack of amorphous B₀.₅Hf₀.₅O₁.₀₇N₀.₄₆ and GaN(0001), with two interfaces", "formula": "Ga120Hf24B24H18N144O57", "method": "Quenched from the melt with the learned potential PET-MAD, and partly relaxed in r²SCAN with the channel's inner planes held. The barriers use this stack's line-up, HSE06 edges for the channel, and dielectric-dependent PBE0 edges for the vibrating glass. The channel is two mirrored halves, whose backs are capped with hydrogen and face each other across a gap.", "check_against_measurements": {"summary": "Barriers for holes were compared with 18 photoemission values from three groups, mostly of simple oxides on GaN. A change of insulator within one group's values was 0.63 eV off, against 1.03 eV for predicting no change, but among the metal oxides alone it was hardly better than predicting no change. Barriers for electrons failed the same check (1.6 eV off, no better than no change), and oxynitrides, the interface's own dipole and the other properties are unchecked.", "properties": {"barrier for holes": {"bar": "missed, with an error in a change of 0.63 eV, where 0.5 was allowed and predicting no change gives 1.03", "least_change_taken_as_resolved": "0.65 eV"}}, "failed": {"barrier for electrons": "an error in a change of 1.63 eV, against a bar of 0.50 and 1.60 for predicting no change"}}, "known_limit": "Against 12 measured cases on GaN and SiC, ten of this method's conduction edges were within about 0.8 eV, as often high as low. MgO's was about 3 eV too low, and that of an oxide of Al and Ti 1.5 eV too high. So a change in the barrier for electrons between insulators was no better than predicting none.", "caveats": ["By our own rule, a cell is partly crystallised if its cations' strongest Bragg peak is over half a perfect crystal's. Glassy ones have 0.15 to 0.4 of it, and some lie between.", "The hybrid's gaps of these glasses can miss those of real films by about 2 eV either way. Silica's is 9.9 eV against a measured 8.9 (Afanas'ev and Stesmans, 2000), and MgO's barriers on GaN are 2.3 eV for holes and 0.1 for electrons, against a measured 1.2 and 2.8 (Supardan and colleagues, 2019)."], "against_photoemission": "This very pair wasn't compared. In the check's HfO₂ on GaN, the barrier for holes is 0.31 eV above the median of 2 series of measurements (whose values span 1.3 eV). Nitrogen moves the valence edge, and this design may miss by another amount.", "quench_ps": 13.8, "partly_crystallised": false, "strongest_bragg_peak_of_the_cations": 0.152, "barriers_ev": {"electrons": 1.851, "holes": 0.345}, "r2scan_gap_at_one_k_point_ev": 1.694, "largest_force_left_ev_angstrom": 0.128, "structure_from_learned_potential": {"lattice_angstrom": [[9.567, 5.524, 0.0], [-9.567, 5.524, 0.0], [0.0, 0.0, 46.195]], "sites_fractional": [["Ga", 0.9985, 0.4918, 0.6053], ["Ga", 0.1652, 0.8318, 0.6056], ["Ga", 0.0014, 0.0068, 0.6042], ["Ga", 0.1697, 0.3373, 0.6072], ["Ga", 0.3353, 0.6696, 0.6075], ["Ga", 0.3261, 0.1613, 0.6075], ["Ga", 0.5005, 0.5009, 0.6063], ["Ga", 0.6715, 0.8294, 0.6059], ["Ga", 0.5052, 0.0017, 0.6121], ["Ga", 0.6662, 0.3383, 0.6107], ["Ga", 0.8335, 0.6683, 0.6031], ["Ga", 0.8377, 0.1682, 0.6069], ["N", 0.1652, 0.6637, 0.5932], ["N", 0.337, 0.9986, 0.5948], ["N", 0.1677, 0.1707, 0.5922], ["N", 0.3348, 0.5041, 0.5928], ["N", 0.5054, 0.8367, 0.595], ["N", 0.4967, 0.3291, 0.5952], ["N", 0.6661, 0.6634, 0.5912], ["N", 0.8331, 0.0016, 0.5926], ["N", 0.6683, 0.1707, 0.5963], ["N", 0.8319, 0.499, 0.5931], ["N", 0.0023, 0.8394, 0.5929], ["N", 0.0019, 0.3298, 0.592], ["Ga", 0.1668, 0.6658, 0.5509], ["Ga", 0.335, 0.0003, 0.5518], ["Ga", 0.1676, 0.1682, 0.5504], ["Ga", 0.3333, 0.5007, 0.551], ["Ga", 0.5005, 0.8343, 0.5519], ["Ga", 0.5, 0.3327, 0.5519], ["Ga", 0.6658, 0.6661, 0.5498], ["Ga", 0.833, 0.0006, 0.5504], ["Ga", 0.6662, 0.1672, 0.5525], ["Ga", 0.8323, 0.4985, 0.5509], ["Ga", 0.0009, 0.8345, 0.5502], ["Ga", 0.0006, 0.3325, 0.5504], ["N", 0.0, 0.5, 0.5373], ["N", 0.1667, 0.8333, 0.5373], ["N", 0.0, 0.0, 0.5373], ["N", 0.1667, 0.3333, 0.5373], ["N", 0.3333, 0.6667, 0.5373], ["N", 0.3333, 0.1667, 0.5373], ["N", 0.5, 0.5, 0.5373], ["N", 0.6667, 0.8333, 0.5373], ["N", 0.5, 0.0, 0.5373], ["N", 0.6667, 0.3333, 0.5373], ["N", 0.8333, 0.6667, 0.5373], ["N", 0.8333, 0.1667, 0.5373], ["Ga", 0.0, 0.5, 0.4949], ["Ga", 0.1667, 0.8333, 0.4949], ["Ga", 0.0, 0.0, 0.4949], ["Ga", 0.1667, 0.3333, 0.4949], ["Ga", 0.3333, 0.6667, 0.4949], ["Ga", 0.3333, 0.1667, 0.4949], ["Ga", 0.5, 0.5, 0.4949], ["Ga", 0.6667, 0.8333, 0.4949], ["Ga", 0.5, 0.0, 0.4949], ["Ga", 0.6667, 0.3333, 0.4949], ["Ga", 0.8333, 0.6667, 0.4949], ["Ga", 0.8333, 0.1667, 0.4949], ["N", 0.1667, 0.6667, 0.4811], ["N", 0.3333, 1.0, 0.4811], ["N", 0.1667, 0.1667, 0.4811], ["N", 0.3333, 0.5, 0.4811], ["N", 0.5, 0.8333, 0.4811], ["N", 0.5, 0.3333, 0.4811], ["N", 0.6667, 0.6667, 0.4811], ["N", 0.8333, 1.0, 0.4811], ["N", 0.6667, 0.1667, 0.4811], ["N", 0.8333, 0.5, 0.4811], ["N", 0.0, 0.8333, 0.4811], ["N", 1.0, 0.3333, 0.4811], ["Ga", 0.1667, 0.6667, 0.4387], ["Ga", 0.3333, 1.0, 0.4387], ["Ga", 0.1667, 0.1667, 0.4387], ["Ga", 0.3333, 0.5, 0.4387], ["Ga", 0.5, 0.8333, 0.4387], ["Ga", 0.5, 0.3333, 0.4387], ["Ga", 0.6667, 0.6667, 0.4387], ["Ga", 0.8333, 1.0, 0.4387], ["Ga", 0.6667, 0.1667, 0.4387], ["Ga", 0.8333, 0.5, 0.4387], ["Ga", 0.0, 0.8333, 0.4387], ["Ga", 1.0, 0.3333, 0.4387], ["N", 0.0, 0.5, 0.4248], ["N", 0.1667, 0.8333, 0.4248], ["N", 0.0, 0.0, 0.4248], ["N", 0.1667, 0.3333, 0.4248], ["N", 0.3333, 0.6667, 0.4248], ["N", 0.3333, 0.1667, 0.4248], ["N", 0.5, 0.5, 0.4248], ["N", 0.6667, 0.8333, 0.4248], ["N", 0.5, 0.0, 0.4248], ["N", 0.6667, 0.3333, 0.4248], ["N", 0.8333, 0.6667, 0.4248], ["N", 0.8333, 0.1667, 0.4248], ["Ga", 0.0, 0.5, 0.3825], ["Ga", 0.1667, 0.8333, 0.3825], ["Ga", 0.0, 0.0, 0.3825], ["Ga", 0.1667, 0.3333, 0.3825], ["Ga", 0.3333, 0.6667, 0.3825], ["Ga", 0.3333, 0.1667, 0.3825], ["Ga", 0.5, 0.5, 0.3825], ["Ga", 0.6667, 0.8333, 0.3825], ["Ga", 0.5, 0.0, 0.3825], ["Ga", 0.6667, 0.3333, 0.3825], ["Ga", 0.8333, 0.6667, 0.3825], ["Ga", 0.8333, 0.1667, 0.3825], ["N", 0.1667, 0.6667, 0.3686], ["N", 0.3333, 1.0, 0.3686], ["N", 0.1667, 0.1667, 0.3686], ["N", 0.3333, 0.5, 0.3686], ["N", 0.5, 0.8333, 0.3686], ["N", 0.5, 0.3333, 0.3686], ["N", 0.6667, 0.6667, 0.3686], ["N", 0.8333, 1.0, 0.3686], ["N", 0.6667, 0.1667, 0.3686], ["N", 0.8333, 0.5, 0.3686], ["N", 0.0, 0.8333, 0.3686], ["N", 1.0, 0.3333, 0.3686], ["H", 0.3333, 1.0, 0.3465], ["H", 0.1667, 0.1667, 0.3465], ["H", 0.3333, 0.5, 0.3465], ["H", 0.5, 0.8333, 0.3465], ["H", 0.6667, 0.6667, 0.3465], ["H", 0.6667, 0.1667, 0.3465], ["H", 0.8333, 0.5, 0.3465], ["H", 0.0, 0.8333, 0.3465], ["H", 1.0, 0.3333, 0.3465], ["Ga", 0.9988, 0.496, 0.0019], ["Ga", 0.1682, 0.8317, 0.0023], ["Ga", 0.0005, 0.9921, 0.0009], ["Ga", 0.1482, 0.3136, 0.9962], ["Ga", 0.3277, 0.6603, 0.9987], ["Ga", 0.3321, 0.1636, 0.0078], ["Ga", 0.4909, 0.493, 0.0014], ["Ga", 0.6638, 0.829, 0.9993], ["Ga", 0.5022, 0.9978, 0.9984], ["Ga", 0.6665, 0.3301, 0.0011], ["Ga", 0.8336, 0.6636, 0.0009], ["Ga", 0.8316, 0.1652, 0.0], ["N", 0.1679, 0.6634, 0.0151], ["N", 0.3377, 0.9995, 0.014], ["N", 0.1652, 0.1635, 0.0148], ["N", 0.3193, 0.4871, 0.0118], ["N", 0.4962, 0.828, 0.013], ["N", 0.4986, 0.3316, 0.0147], ["N", 0.6613, 0.6609, 0.0137], ["N", 0.8326, 0.9964, 0.0124], ["N", 0.6652, 0.1612, 0.0143], ["N", 0.8306, 0.4957, 0.015], ["N", 0.9997, 0.829, 0.0157], ["N", 0.9971, 0.3279, 0.0142], ["Ga", 0.1673, 0.6658, 0.0567], ["Ga", 0.3345, 0.9983, 0.0571], ["Ga", 0.165, 0.1673, 0.0571], ["Ga", 0.3301, 0.498, 0.0552], ["Ga", 0.4993, 0.8323, 0.0555], ["Ga", 0.5018, 0.335, 0.0574], ["Ga", 0.6665, 0.6666, 0.0561], ["Ga", 0.8329, 0.9995, 0.0556], ["Ga", 0.6667, 0.1656, 0.0562], ["Ga", 0.8334, 0.4999, 0.0567], ["Ga", 0.9998, 0.8327, 0.057], ["Ga", 0.0001, 0.3327, 0.0562], ["N", 0.0, 0.5, 0.0701], ["N", 0.1667, 0.8333, 0.0701], ["N", 0.0, 0.0, 0.0701], ["N", 0.1667, 0.3333, 0.0701], ["N", 0.3333, 0.6667, 0.0701], ["N", 0.3333, 0.1667, 0.0701], ["N", 0.5, 0.5, 0.0701], ["N", 0.6667, 0.8333, 0.0701], ["N", 0.5, 0.0, 0.0701], ["N", 0.6667, 0.3333, 0.0701], ["N", 0.8333, 0.6667, 0.0701], ["N", 0.8333, 0.1667, 0.0701], ["Ga", 0.0, 0.5, 0.1124], ["Ga", 0.1667, 0.8333, 0.1124], ["Ga", 0.0, 0.0, 0.1124], ["Ga", 0.1667, 0.3333, 0.1124], ["Ga", 0.3333, 0.6667, 0.1124], ["Ga", 0.3333, 0.1667, 0.1124], ["Ga", 0.5, 0.5, 0.1124], ["Ga", 0.6667, 0.8333, 0.1124], ["Ga", 0.5, 0.0, 0.1124], ["Ga", 0.6667, 0.3333, 0.1124], ["Ga", 0.8333, 0.6667, 0.1124], ["Ga", 0.8333, 0.1667, 0.1124], ["N", 0.1667, 0.6667, 0.1263], ["N", 0.3333, 1.0, 0.1263], ["N", 0.1667, 0.1667, 0.1263], ["N", 0.3333, 0.5, 0.1263], ["N", 0.5, 0.8333, 0.1263], ["N", 0.5, 0.3333, 0.1263], ["N", 0.6667, 0.6667, 0.1263], ["N", 0.8333, 1.0, 0.1263], ["N", 0.6667, 0.1667, 0.1263], ["N", 0.8333, 0.5, 0.1263], ["N", 0.0, 0.8333, 0.1263], ["N", 1.0, 0.3333, 0.1263], ["Ga", 0.1667, 0.6667, 0.1687], ["Ga", 0.3333, 1.0, 0.1687], ["Ga", 0.1667, 0.1667, 0.1687], ["Ga", 0.3333, 0.5, 0.1687], ["Ga", 0.5, 0.8333, 0.1687], ["Ga", 0.5, 0.3333, 0.1687], ["Ga", 0.6667, 0.6667, 0.1687], ["Ga", 0.8333, 1.0, 0.1687], ["Ga", 0.6667, 0.1667, 0.1687], ["Ga", 0.8333, 0.5, 0.1687], ["Ga", 0.0, 0.8333, 0.1687], ["Ga", 1.0, 0.3333, 0.1687], ["N", 0.0, 0.5, 0.1825], ["N", 0.1667, 0.8333, 0.1825], ["N", 0.0, 0.0, 0.1825], ["N", 0.1667, 0.3333, 0.1825], ["N", 0.3333, 0.6667, 0.1825], ["N", 0.3333, 0.1667, 0.1825], ["N", 0.5, 0.5, 0.1825], ["N", 0.6667, 0.8333, 0.1825], ["N", 0.5, 0.0, 0.1825], ["N", 0.6667, 0.3333, 0.1825], ["N", 0.8333, 0.6667, 0.1825], ["N", 0.8333, 0.1667, 0.1825], ["Ga", 0.0, 0.5, 0.2249], ["Ga", 0.1667, 0.8333, 0.2249], ["Ga", 0.0, 0.0, 0.2249], ["Ga", 0.1667, 0.3333, 0.2249], ["Ga", 0.3333, 0.6667, 0.2249], ["Ga", 0.3333, 0.1667, 0.2249], ["Ga", 0.5, 0.5, 0.2249], ["Ga", 0.6667, 0.8333, 0.2249], ["Ga", 0.5, 0.0, 0.2249], ["Ga", 0.6667, 0.3333, 0.2249], ["Ga", 0.8333, 0.6667, 0.2249], ["Ga", 0.8333, 0.1667, 0.2249], ["N", 0.1667, 0.6667, 0.2387], ["N", 0.3333, 1.0, 0.2387], ["N", 0.1667, 0.1667, 0.2387], ["N", 0.3333, 0.5, 0.2387], ["N", 0.5, 0.8333, 0.2387], ["N", 0.5, 0.3333, 0.2387], ["N", 0.6667, 0.6667, 0.2387], ["N", 0.8333, 1.0, 0.2387], ["N", 0.6667, 0.1667, 0.2387], ["N", 0.8333, 0.5, 0.2387], ["N", 0.0, 0.8333, 0.2387], ["N", 1.0, 0.3333, 0.2387], ["H", 0.3333, 1.0, 0.2608], ["H", 0.1667, 0.1667, 0.2608], ["H", 0.3333, 0.5, 0.2608], ["H", 0.5, 0.8333, 0.2608], ["H", 0.6667, 0.6667, 0.2608], ["H", 0.6667, 0.1667, 0.2608], ["H", 0.8333, 0.5, 0.2608], ["H", 0.0, 0.8333, 0.2608], ["H", 1.0, 0.3333, 0.2608], ["N", 0.9471, 0.3315, 0.8501], ["Hf", 0.9821, 0.6214, 0.6658], ["B", 0.7496, 0.8684, 0.6944], ["O", 0.5937, 0.1286, 0.715], ["B", 0.9197, 0.4152, 0.8299], ["B", 0.9084, 0.1921, 0.8415], ["O", 0.6555, 0.3695, 0.651], ["N", 0.2543, 0.4699, 0.756], ["O", 0.0101, 0.5113, 0.9628], ["B", 0.0986, 0.1106, 0.9456], ["Hf", 0.9861, 0.4345, 0.8895], ["O", 0.1363, 0.6368, 0.6885], ["O", 0.6489, 0.8061, 0.9589], ["O", 0.1884, 0.3548, 0.6465], ["N", 0.924, 0.1619, 0.9114], ["N", 0.3023, 0.7734, 0.766], ["O", 0.4035, 0.5668, 0.8198], ["O", 0.0174, 0.061, 0.6476], ["O", 0.3458, 0.6559, 0.9577], ["Hf", 0.0191, 0.674, 0.946], ["B", 0.218, 0.6999, 0.8929], ["O", 0.5489, 0.492, 0.857], ["Hf", 0.6262, 0.3089, 0.7905], ["B", 0.7429, 0.6229, 0.7041], ["O", 0.5258, 0.9953, 0.9584], ["O", 0.0526, 0.8014, 0.8178], ["N", 0.8622, 0.173, 0.6497], ["Hf", 0.5008, 0.833, 0.9329], ["Hf", 0.338, 0.5012, 0.931], ["O", 0.1352, 0.0996, 0.9183], ["Hf", 0.9692, 0.9466, 0.8437], ["N", 0.4429, 0.611, 0.7067], ["O", 0.3261, 0.9906, 0.8365], ["N", 0.0927, 0.2423, 0.9555], ["B", 0.7975, 0.0222, 0.9038], ["N", 0.515, 0.6575, 0.9126], ["Hf", 0.3493, 0.5103, 0.6661], ["O", 0.0517, 0.9993, 0.9634], ["O", 0.1605, 0.035, 0.8607], ["O", 0.6386, 0.299, 0.963], ["B", 0.7323, 0.396, 0.675], ["O", 0.1538, 0.109, 0.6907], ["Hf", 0.8516, 0.5343, 0.7435], ["Hf", 0.3136, 0.8404, 0.6712], ["B", 0.7931, 0.5009, 0.8942], ["N", 0.3047, 0.7085, 0.8236], ["O", 0.9925, 0.995, 0.7472], ["B", 0.2652, 0.2149, 0.7061], ["O", 0.3444, 0.785, 0.9027], ["O", 0.0409, 0.5556, 0.8236], ["N", 0.794, 0.5226, 0.6936], ["O", 0.2056, 0.9567, 0.7801], ["O", 0.2926, 0.1893, 0.7329], ["O", 0.5462, 0.0974, 0.7929], ["N", 0.8427, 0.6721, 0.9605], ["Hf", 0.1463, 0.9625, 0.7363], ["Hf", 0.3657, 0.9113, 0.8004], ["O", 0.1579, 0.4244, 0.9053], ["B", 0.1727, 0.6277, 0.837], ["O", 0.4008, 0.217, 0.856], ["N", 0.5028, 0.991, 0.6536], ["O", 0.8084, 0.7444, 0.8458], ["B", 0.1522, 0.1018, 0.6606], ["B", 0.2963, 0.0757, 0.8514], ["O", 0.1725, 0.6158, 0.8669], ["N", 0.6293, 0.8695, 0.7026], ["O", 0.8521, 0.0138, 0.6863], ["B", 0.6801, 0.1982, 0.7381], ["Hf", 0.1303, 0.2317, 0.8895], ["O", 0.3343, 0.6765, 0.6485], ["O", 0.8447, 0.6835, 0.6438], ["B", 0.4123, 0.6793, 0.836], ["O", 0.5132, 0.7426, 0.8553], ["B", 0.929, 0.966, 0.7734], ["N", 0.8044, 0.3898, 0.9092], ["B", 0.8817, 0.313, 0.6578], ["B", 0.1312, 0.4652, 0.7511], ["O", 0.8197, 0.1234, 0.8196], ["B", 0.668, 0.6059, 0.7628], ["Hf", 0.8643, 0.615, 0.8226], ["O", 0.1407, 0.7974, 0.6456], ["O", 0.181, 0.8219, 0.9635], ["Hf", 0.1777, 0.7047, 0.7306], ["N", 0.7576, 0.5841, 0.7828], ["O", 0.8783, 0.5527, 0.8697], ["O", 0.7414, 0.8315, 0.6426], ["O", 0.4816, 0.4864, 0.9602], ["N", 0.0053, 0.9754, 0.8005], ["N", 0.6962, 0.3254, 0.7501], ["N", 0.0302, 0.4925, 0.7452], ["B", 0.4903, 0.7569, 0.7063], ["O", 0.7958, 0.9079, 0.8898], ["O", 0.2208, 0.3158, 0.8512], ["Hf", 0.6705, 0.1998, 0.9328], ["O", 0.2418, 0.9085, 0.7052], ["O", 0.9649, 0.1206, 0.8559], ["O", 0.0939, 0.6517, 0.9077], ["O", 0.8419, 0.1897, 0.959], ["O", 0.3385, 0.3489, 0.6959], ["O", 0.4552, 0.3237, 0.7954], ["Hf", 0.6585, 0.0595, 0.6832], ["Hf", 0.3838, 0.6593, 0.7811], ["N", 0.7752, 0.7509, 0.6885], ["N", 0.7962, 0.3991, 0.8177], ["Hf", 0.4249, 0.468, 0.7336], ["O", 0.6685, 0.0046, 0.9123], ["O", 0.2596, 0.1148, 0.6455], ["N", 0.6806, 0.5825, 0.7322], ["O", 0.752, 0.1383, 0.7501], ["O", 0.3905, 0.7974, 0.7073], ["O", 0.5425, 0.6071, 0.7686], ["Hf", 0.3929, 0.3814, 0.8302], ["B", 0.9132, 0.0834, 0.6611], ["O", 0.7877, 0.299, 0.6802], ["Hf", 0.5085, 0.3409, 0.8918], ["Hf", 0.6632, 0.6347, 0.9425], ["B", 0.0912, 0.9109, 0.7983], ["O", 0.3482, 0.3471, 0.9075], ["O", 0.5297, 0.8557, 0.7966], ["Hf", 0.644, 0.6954, 0.876], ["Hf", 0.7031, 0.0295, 0.786], ["B", 0.9534, 0.2021, 0.9425], ["N", 0.6955, 0.5484, 0.9035], ["B", 0.7823, 0.7509, 0.657], ["N", 0.9535, 0.4477, 0.6451], ["N", 0.02, 0.7431, 0.7389], ["O", 0.7906, 0.919, 0.7758], ["O", 0.5169, 0.1852, 0.9085], ["O", 0.5065, 0.5341, 0.645]]}, "structure_after_r2scan": {"lattice_angstrom": [[9.567, 5.524, 0.0], [-9.567, 5.524, 0.0], [0.0, 0.0, 46.195]], "sites_fractional": [["Ga", 0.0001, 0.4951, 0.6059], ["Ga", 0.166, 0.834, 0.6056], ["Ga", 0.002, 0.0091, 0.6049], ["Ga", 0.1714, 0.3403, 0.6076], ["Ga", 0.3368, 0.6725, 0.6074], ["Ga", 0.327, 0.1634, 0.6077], ["Ga", 0.5018, 0.504, 0.6066], ["Ga", 0.6728, 0.8321, 0.6061], ["Ga", 0.5085, 0.005, 0.6125], ["Ga", 0.6674, 0.3415, 0.611], ["Ga", 0.8346, 0.6709, 0.6038], ["Ga", 0.8393, 0.1714, 0.6074], ["N", 0.1664, 0.6663, 0.593], ["N", 0.3383, 0.0008, 0.5949], ["N", 0.1682, 0.1725, 0.5924], ["N", 0.3362, 0.5066, 0.5927], ["N", 0.5072, 0.8394, 0.5948], ["N", 0.4975, 0.3316, 0.5954], ["N", 0.6678, 0.6662, 0.5913], ["N", 0.8349, 0.0049, 0.5926], ["N", 0.6705, 0.1743, 0.5962], ["N", 0.8331, 0.5021, 0.5932], ["N", 0.0031, 0.842, 0.5929], ["N", 0.0037, 0.3331, 0.5922], ["Ga", 0.1668, 0.6659, 0.551], ["Ga", 0.3354, 0.0006, 0.5521], ["Ga", 0.1675, 0.1684, 0.5507], ["Ga", 0.3334, 0.5009, 0.5511], ["Ga", 0.5008, 0.8347, 0.5521], ["Ga", 0.5, 0.333, 0.5522], ["Ga", 0.666, 0.6663, 0.5501], ["Ga", 0.8334, 0.0011, 0.5507], ["Ga", 0.6665, 0.1677, 0.5528], ["Ga", 0.8324, 0.499, 0.5512], ["Ga", 0.0008, 0.8349, 0.5505], ["Ga", 0.0008, 0.3329, 0.5507], ["N", 0.0, 0.5, 0.5373], ["N", 0.1667, 0.8333, 0.5373], ["N", 0.0, 0.0, 0.5373], ["N", 0.1667, 0.3333, 0.5373], ["N", 0.3333, 0.6667, 0.5373], ["N", 0.3333, 0.1667, 0.5373], ["N", 0.5, 0.5, 0.5373], ["N", 0.6667, 0.8333, 0.5373], ["N", 0.5, 0.0, 0.5373], ["N", 0.6667, 0.3333, 0.5373], ["N", 0.8333, 0.6667, 0.5373], ["N", 0.8333, 0.1667, 0.5373], ["Ga", 0.0, 0.5, 0.4949], ["Ga", 0.1667, 0.8333, 0.4949], ["Ga", 0.0, 0.0, 0.4949], ["Ga", 0.1667, 0.3333, 0.4949], ["Ga", 0.3333, 0.6667, 0.4949], ["Ga", 0.3333, 0.1667, 0.4949], ["Ga", 0.5, 0.5, 0.4949], ["Ga", 0.6667, 0.8333, 0.4949], ["Ga", 0.5, 0.0, 0.4949], ["Ga", 0.6667, 0.3333, 0.4949], ["Ga", 0.8333, 0.6667, 0.4949], ["Ga", 0.8333, 0.1667, 0.4949], ["N", 0.1667, 0.6667, 0.4811], ["N", 0.3333, 1.0, 0.4811], ["N", 0.1667, 0.1667, 0.4811], ["N", 0.3333, 0.5, 0.4811], ["N", 0.5, 0.8333, 0.4811], ["N", 0.5, 0.3333, 0.4811], ["N", 0.6667, 0.6667, 0.4811], ["N", 0.8333, 1.0, 0.4811], ["N", 0.6667, 0.1667, 0.4811], ["N", 0.8333, 0.5, 0.4811], ["N", 0.0, 0.8333, 0.4811], ["N", 1.0, 0.3333, 0.4811], ["Ga", 0.1667, 0.6667, 0.4387], ["Ga", 0.3333, 1.0, 0.4387], ["Ga", 0.1667, 0.1667, 0.4387], ["Ga", 0.3333, 0.5, 0.4387], ["Ga", 0.5, 0.8333, 0.4387], ["Ga", 0.5, 0.3333, 0.4387], ["Ga", 0.6667, 0.6667, 0.4387], ["Ga", 0.8333, 1.0, 0.4387], ["Ga", 0.6667, 0.1667, 0.4387], ["Ga", 0.8333, 0.5, 0.4387], ["Ga", 0.0, 0.8333, 0.4387], ["Ga", 1.0, 0.3333, 0.4387], ["N", 0.0, 0.5, 0.4248], ["N", 0.1667, 0.8333, 0.4248], ["N", 0.0, 0.0, 0.4248], ["N", 0.1667, 0.3333, 0.4248], ["N", 0.3333, 0.6667, 0.4248], ["N", 0.3333, 0.1667, 0.4248], ["N", 0.5, 0.5, 0.4248], ["N", 0.6667, 0.8333, 0.4248], ["N", 0.5, 0.0, 0.4248], ["N", 0.6667, 0.3333, 0.4248], ["N", 0.8333, 0.6667, 0.4248], ["N", 0.8333, 0.1667, 0.4248], ["Ga", 0.0, 0.5, 0.3825], ["Ga", 0.1667, 0.8333, 0.3825], ["Ga", 0.0, 0.0, 0.3825], ["Ga", 0.1667, 0.3333, 0.3825], ["Ga", 0.3333, 0.6667, 0.3825], ["Ga", 0.3333, 0.1667, 0.3825], ["Ga", 0.5, 0.5, 0.3825], ["Ga", 0.6667, 0.8333, 0.3825], ["Ga", 0.5, 0.0, 0.3825], ["Ga", 0.6667, 0.3333, 0.3825], ["Ga", 0.8333, 0.6667, 0.3825], ["Ga", 0.8333, 0.1667, 0.3825], ["N", 0.1667, 0.6667, 0.3686], ["N", 0.3333, 1.0, 0.3686], ["N", 0.1667, 0.1667, 0.3686], ["N", 0.3333, 0.5, 0.3686], ["N", 0.5, 0.8333, 0.3686], ["N", 0.5, 0.3333, 0.3686], ["N", 0.6667, 0.6667, 0.3686], ["N", 0.8333, 1.0, 0.3686], ["N", 0.6667, 0.1667, 0.3686], ["N", 0.8333, 0.5, 0.3686], ["N", 0.0, 0.8333, 0.3686], ["N", 1.0, 0.3333, 0.3686], ["H", 0.3333, 1.0, 0.3465], ["H", 0.1667, 0.1667, 0.3465], ["H", 0.3333, 0.5, 0.3465], ["H", 0.5, 0.8333, 0.3465], ["H", 0.6667, 0.6667, 0.3465], ["H", 0.6667, 0.1667, 0.3465], ["H", 0.8333, 0.5, 0.3465], ["H", 0.0, 0.8333, 0.3465], ["H", 1.0, 0.3333, 0.3465], ["Ga", 0.0002, 0.4961, 0.003], ["Ga", 0.1632, 0.829, 0.0002], ["Ga", 0.002, 0.9953, 0.0001], ["Ga", 0.1492, 0.3172, 0.9959], ["Ga", 0.3291, 0.6638, 0.9978], ["Ga", 0.3317, 0.1638, 0.0067], ["Ga", 0.4922, 0.4954, 0.0005], ["Ga", 0.6644, 0.8317, 0.999], ["Ga", 0.5012, 0.9985, 0.9987], ["Ga", 0.6677, 0.3314, 0.0005], ["Ga", 0.8331, 0.6643, 0.0009], ["Ga", 0.8321, 0.1675, 0.9996], ["N", 0.1691, 0.6653, 0.0149], ["N", 0.3336, 0.9975, 0.0134], ["N", 0.1663, 0.1661, 0.0146], ["N", 0.321, 0.4902, 0.0114], ["N", 0.4969, 0.8291, 0.0132], ["N", 0.4991, 0.3326, 0.014], ["N", 0.6611, 0.663, 0.0137], ["N", 0.8336, 0.9989, 0.0122], ["N", 0.6653, 0.1627, 0.0141], ["N", 0.8313, 0.4963, 0.0152], ["N", 0.9991, 0.8315, 0.0152], ["N", 0.9975, 0.3273, 0.0148], ["Ga", 0.1679, 0.6667, 0.0563], ["Ga", 0.3336, 0.9978, 0.0565], ["Ga", 0.1651, 0.1675, 0.0567], ["Ga", 0.3301, 0.4985, 0.0548], ["Ga", 0.4993, 0.8322, 0.0554], ["Ga", 0.5017, 0.335, 0.0568], ["Ga", 0.6663, 0.6668, 0.0559], ["Ga", 0.8331, 0.9998, 0.0553], ["Ga", 0.6669, 0.1659, 0.056], ["Ga", 0.8332, 0.4999, 0.0566], ["Ga", 0.9999, 0.8331, 0.0565], ["Ga", 0.0001, 0.3322, 0.0563], ["N", 0.0, 0.5, 0.0701], ["N", 0.1667, 0.8333, 0.0701], ["N", 0.0, 0.0, 0.0701], ["N", 0.1667, 0.3333, 0.0701], ["N", 0.3333, 0.6667, 0.0701], ["N", 0.3333, 0.1667, 0.0701], ["N", 0.5, 0.5, 0.0701], ["N", 0.6667, 0.8333, 0.0701], ["N", 0.5, 0.0, 0.0701], ["N", 0.6667, 0.3333, 0.0701], ["N", 0.8333, 0.6667, 0.0701], ["N", 0.8333, 0.1667, 0.0701], ["Ga", 0.0, 0.5, 0.1124], ["Ga", 0.1667, 0.8333, 0.1124], ["Ga", 0.0, 0.0, 0.1124], ["Ga", 0.1667, 0.3333, 0.1124], ["Ga", 0.3333, 0.6667, 0.1124], ["Ga", 0.3333, 0.1667, 0.1124], ["Ga", 0.5, 0.5, 0.1124], ["Ga", 0.6667, 0.8333, 0.1124], ["Ga", 0.5, 0.0, 0.1124], ["Ga", 0.6667, 0.3333, 0.1124], ["Ga", 0.8333, 0.6667, 0.1124], ["Ga", 0.8333, 0.1667, 0.1124], ["N", 0.1667, 0.6667, 0.1263], ["N", 0.3333, 1.0, 0.1263], ["N", 0.1667, 0.1667, 0.1263], ["N", 0.3333, 0.5, 0.1263], ["N", 0.5, 0.8333, 0.1263], ["N", 0.5, 0.3333, 0.1263], ["N", 0.6667, 0.6667, 0.1263], ["N", 0.8333, 1.0, 0.1263], ["N", 0.6667, 0.1667, 0.1263], ["N", 0.8333, 0.5, 0.1263], ["N", 0.0, 0.8333, 0.1263], ["N", 1.0, 0.3333, 0.1263], ["Ga", 0.1667, 0.6667, 0.1687], ["Ga", 0.3333, 1.0, 0.1687], ["Ga", 0.1667, 0.1667, 0.1687], ["Ga", 0.3333, 0.5, 0.1687], ["Ga", 0.5, 0.8333, 0.1687], ["Ga", 0.5, 0.3333, 0.1687], ["Ga", 0.6667, 0.6667, 0.1687], ["Ga", 0.8333, 1.0, 0.1687], ["Ga", 0.6667, 0.1667, 0.1687], ["Ga", 0.8333, 0.5, 0.1687], ["Ga", 0.0, 0.8333, 0.1687], ["Ga", 1.0, 0.3333, 0.1687], ["N", 0.0, 0.5, 0.1825], ["N", 0.1667, 0.8333, 0.1825], ["N", 0.0, 0.0, 0.1825], ["N", 0.1667, 0.3333, 0.1825], ["N", 0.3333, 0.6667, 0.1825], ["N", 0.3333, 0.1667, 0.1825], ["N", 0.5, 0.5, 0.1825], ["N", 0.6667, 0.8333, 0.1825], ["N", 0.5, 0.0, 0.1825], ["N", 0.6667, 0.3333, 0.1825], ["N", 0.8333, 0.6667, 0.1825], ["N", 0.8333, 0.1667, 0.1825], ["Ga", 0.0, 0.5, 0.2249], ["Ga", 0.1667, 0.8333, 0.2249], ["Ga", 0.0, 0.0, 0.2249], ["Ga", 0.1667, 0.3333, 0.2249], ["Ga", 0.3333, 0.6667, 0.2249], ["Ga", 0.3333, 0.1667, 0.2249], ["Ga", 0.5, 0.5, 0.2249], ["Ga", 0.6667, 0.8333, 0.2249], ["Ga", 0.5, 0.0, 0.2249], ["Ga", 0.6667, 0.3333, 0.2249], ["Ga", 0.8333, 0.6667, 0.2249], ["Ga", 0.8333, 0.1667, 0.2249], ["N", 0.1667, 0.6667, 0.2387], ["N", 0.3333, 1.0, 0.2387], ["N", 0.1667, 0.1667, 0.2387], ["N", 0.3333, 0.5, 0.2387], ["N", 0.5, 0.8333, 0.2387], ["N", 0.5, 0.3333, 0.2387], ["N", 0.6667, 0.6667, 0.2387], ["N", 0.8333, 1.0, 0.2387], ["N", 0.6667, 0.1667, 0.2387], ["N", 0.8333, 0.5, 0.2387], ["N", 0.0, 0.8333, 0.2387], ["N", 1.0, 0.3333, 0.2387], ["H", 0.3333, 1.0, 0.2608], ["H", 0.1667, 0.1667, 0.2608], ["H", 0.3333, 0.5, 0.2608], ["H", 0.5, 0.8333, 0.2608], ["H", 0.6667, 0.6667, 0.2608], ["H", 0.6667, 0.1667, 0.2608], ["H", 0.8333, 0.5, 0.2608], ["H", 0.0, 0.8333, 0.2608], ["H", 1.0, 0.3333, 0.2608], ["N", 0.9557, 0.355, 0.8479], ["Hf", 0.9857, 0.6281, 0.667], ["B", 0.7536, 0.8771, 0.6953], ["O", 0.5796, 0.1517, 0.7123], ["B", 0.9293, 0.4398, 0.828], ["B", 0.919, 0.2179, 0.838], ["O", 0.6582, 0.3742, 0.6508], ["N", 0.2622, 0.4851, 0.7581], ["O", 0.0094, 0.4952, 0.964], ["B", 0.1004, 0.122, 0.9446], ["Hf", 0.0063, 0.4631, 0.8872], ["O", 0.1422, 0.6444, 0.6885], ["O", 0.6549, 0.8164, 0.9586], ["O", 0.1936, 0.3609, 0.6466], ["N", 0.9285, 0.1839, 0.9105], ["N", 0.3143, 0.7967, 0.7647], ["O", 0.4131, 0.5946, 0.8195], ["O", 0.0193, 0.0664, 0.648], ["O", 0.3498, 0.6639, 0.957], ["Hf", 0.9966, 0.6407, 0.9445], ["B", 0.2316, 0.7238, 0.892], ["O", 0.5558, 0.5159, 0.8547], ["Hf", 0.6319, 0.3327, 0.79], ["B", 0.7441, 0.6309, 0.7036], ["O", 0.5143, 0.989, 0.9594], ["O", 0.0602, 0.8279, 0.8173], ["N", 0.8662, 0.1807, 0.6496], ["Hf", 0.5063, 0.8476, 0.9323], ["Hf", 0.3418, 0.5107, 0.9298], ["O", 0.1327, 0.1112, 0.9168], ["Hf", 0.9768, 0.9682, 0.8404], ["N", 0.4417, 0.6176, 0.7073], ["O", 0.3299, 0.0145, 0.8343], ["N", 0.098, 0.2545, 0.9549], ["B", 0.8013, 0.0431, 0.9037], ["N", 0.5167, 0.6659, 0.9114], ["Hf", 0.3532, 0.5191, 0.6664], ["O", 0.0555, 0.0112, 0.9625], ["O", 0.1681, 0.0645, 0.8589], ["O", 0.6467, 0.3036, 0.962], ["B", 0.734, 0.4019, 0.6752], ["O", 0.1597, 0.1223, 0.6908], ["Hf", 0.8568, 0.5485, 0.7437], ["Hf", 0.3184, 0.8488, 0.6708], ["B", 0.8096, 0.5313, 0.8938], ["N", 0.3164, 0.7372, 0.8223], ["O", 0.9999, 0.0104, 0.744], ["B", 0.2715, 0.2298, 0.706], ["O", 0.3592, 0.8097, 0.9009], ["O", 0.0505, 0.5819, 0.8218], ["N", 0.7935, 0.5294, 0.6934], ["O", 0.2131, 0.975, 0.7785], ["O", 0.2998, 0.2071, 0.7331], ["O", 0.5573, 0.1235, 0.7914], ["N", 0.8341, 0.6603, 0.9609], ["Hf", 0.1529, 0.9755, 0.7346], ["Hf", 0.3773, 0.9369, 0.7985], ["O", 0.1669, 0.4395, 0.903], ["B", 0.183, 0.6567, 0.8351], ["O", 0.4089, 0.2421, 0.8531], ["N", 0.5113, 0.9985, 0.6538], ["O", 0.8166, 0.7688, 0.8446], ["B", 0.1553, 0.1105, 0.6608], ["B", 0.3028, 0.1019, 0.849], ["O", 0.1814, 0.6439, 0.8651], ["N", 0.633, 0.8769, 0.7038], ["O", 0.8541, 0.0232, 0.6869], ["B", 0.671, 0.2125, 0.7351], ["Hf", 0.1347, 0.2437, 0.887], ["O", 0.3369, 0.6828, 0.6478], ["O", 0.8497, 0.6918, 0.6441], ["B", 0.4229, 0.7083, 0.8352], ["O", 0.5246, 0.771, 0.8545], ["B", 0.9373, 0.9876, 0.7703], ["N", 0.8429, 0.4407, 0.9123], ["B", 0.8848, 0.3198, 0.6582], ["B", 0.1383, 0.4792, 0.7524], ["O", 0.8426, 0.1607, 0.8137], ["B", 0.6742, 0.6249, 0.7619], ["Hf", 0.8725, 0.6387, 0.8216], ["O", 0.1423, 0.8, 0.6453], ["O", 0.1527, 0.8005, 0.9621], ["Hf", 0.1836, 0.7153, 0.7306], ["N", 0.7635, 0.6032, 0.7822], ["O", 0.8882, 0.5747, 0.8685], ["O", 0.7466, 0.8403, 0.6424], ["O", 0.4864, 0.4958, 0.9595], ["N", 0.0118, 0.9955, 0.7974], ["N", 0.7011, 0.3392, 0.7499], ["N", 0.0371, 0.5063, 0.7457], ["B", 0.4935, 0.7642, 0.7067], ["O", 0.797, 0.9274, 0.8903], ["O", 0.2268, 0.3368, 0.8492], ["Hf", 0.702, 0.2366, 0.9297], ["O", 0.2453, 0.92, 0.7036], ["O", 0.9643, 0.1374, 0.8532], ["O", 0.112, 0.6677, 0.908], ["O", 0.846, 0.1966, 0.9589], ["O", 0.3456, 0.3626, 0.6955], ["O", 0.461, 0.3519, 0.7924], ["Hf", 0.6588, 0.0688, 0.6856], ["Hf", 0.3965, 0.6835, 0.7801], ["N", 0.7809, 0.7618, 0.6885], ["N", 0.8048, 0.4242, 0.8166], ["Hf", 0.4261, 0.4753, 0.7348], ["O", 0.6743, 0.0278, 0.913], ["O", 0.261, 0.1195, 0.6456], ["N", 0.6837, 0.5939, 0.7318], ["O", 0.7399, 0.1408, 0.743], ["O", 0.3959, 0.8089, 0.7066], ["O", 0.5499, 0.6294, 0.7675], ["Hf", 0.3978, 0.407, 0.8278], ["B", 0.9145, 0.0904, 0.6617], ["O", 0.7923, 0.3071, 0.6807], ["Hf", 0.5174, 0.3677, 0.8885], ["Hf", 0.6671, 0.6465, 0.9419], ["B", 0.0989, 0.9324, 0.7965], ["O", 0.3513, 0.3553, 0.9061], ["O", 0.5432, 0.883, 0.7948], ["Hf", 0.6518, 0.7196, 0.8751], ["Hf", 0.713, 0.0568, 0.7823], ["B", 0.9597, 0.218, 0.9418], ["N", 0.7045, 0.5701, 0.9018], ["B", 0.7878, 0.7607, 0.6571], ["N", 0.9565, 0.4549, 0.6456], ["N", 0.0264, 0.7557, 0.7377], ["O", 0.8002, 0.9467, 0.7725], ["O", 0.5592, 0.2292, 0.9034], ["O", 0.5099, 0.5435, 0.6448]]}, "definitions": "The barrier for holes is the channel's valence edge less the insulator's, and that for electrons is the insulator's conduction edge less the channel's. By our own rule, the glass's valence edge passes over one filled level for every 20 anions, which in oxides usually puts it 0.2 to 0.7 eV under the highest, and with nitrogen can put it further. Its conduction edge passes over up to as many empty levels that are spread over fewer than ten atoms.", "run_times": ["r²SCAN and HSE06 on the channel's crystal (4 atoms): 11 s on 16 vCPUs (Intel Xeon).", "melt, quench and vibrations of the glass with PET-MAD, 6 runs (116 atoms): 1,076 to 1,955 s each on 4 vCPUs (Intel Xeon).", "r²SCAN relaxation of the glass in the DFT code, 6 runs (116 atoms): 226 to 968 s each on 16 vCPUs (AMD EPYC, Intel Xeon).", "levels of the glass in the DFT code, once with HSE06 and twice with dielectric-dependent PBE0, 6 runs (116 atoms): 600 to 938 s each on 16 vCPUs (Intel Xeon).", "melt and quench of the insulator on the channel with PET-MAD, 10 runs (297 atoms): 911 to 1,652 s each on 16 vCPUs (Intel Xeon).", "r²SCAN relaxation of the stack in the DFT code, 10 runs (387 atoms): 538 to 1,316 s each on 16 vCPUs (AMD EPYC, Intel Xeon)."]}